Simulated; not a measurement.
{"formula": "HfO2", "space_group": "Pca2_1", "property": "point defect", "of": {"defect": "interstitial Li"}, "method": {"name": "r²SCAN supercell at one k-point, searched from several starting structures in PBEsol, corrected for its size, and set against HSE06's band edges, with the energies of the states that are stable or nearly so from a larger supercell of 192 atoms", "program": "VASP 6.6.1, with our DFT code for the band edges and the permittivity, and pydefect 0.10.1 for the correction", "known_error": "This sort of defect wasn't checked systematically, but donors' levels deeper than 0.1 eV were 0.4 eV from measured ones on average, and anion vacancies' 0.6 eV; formation energies were 0.5 eV off for Schottky and Frenkel pairs, nearly all in halides, and a like calculation of neutral oxygen vacancies was 0.8 eV off; those tests had no larger supercell."}, "notes": ["Charges from +1 to −1 were calculated, in a supercell of 96 atoms whose images lie 10.5 Å apart. There, at one mean-value k-point, away from Γ, VASP relaxed 16 defect structures with PBEsol, and then, with r²SCAN, the best at each charge that the defect held. A relaxation stops, often at its first step in the second functional, once it is predicted to gain under 4 meV more in the first or 8 meV in the second, and that gain is counted. One that runs out of steps may have up to 50 meV left. The size correction (after Kumagai and Oba) uses a static permittivity of 19 to 24 by axis.", "Only its likeliest places were calculated, so a lower one may have been missed. Only the nearest neighbours are listed, so longer bonds may be left out. HSE06 often makes so wide a gap too narrow, by a few tenths of an eV or, in the widest, by over 2 eV, so levels may lie further from one edge or both than is given, and one just inside the true gap may be missed. The edges' error also passes into the formation energies of charged states, and of those with a shallow or localised carrier.", "The remaining notes are on the crystal's structure and ground state.", "The gap in r²SCAN is typically 20 to 30% too narrow, by our tests."], "caution": "Some of these results are doubtful; see the notes after them.", "structure": {"cell": {"a": 5.247, "b": 5.031, "c": 5.06}, "sites": [["Hf", "4a", 0.0325, 0.233, 0], ["O", "4a", 0.133, 0.43, 0.3602], ["O", "4a", 0.2321, 0.9611, 0.7499]], "relaxed_in": "r²SCAN", "starting_structure": "a calculated one from the Materials Project"}, "values": {"host_band_gap_eV": 6.08, "stable_charges": [1, 0], "further_charges_may_be_stable": true, "transition_levels": [{"charges": "+1/0", "above_valence_band_eV": 5.19, "below_conduction_band_eV": 0.89, "kind": "electron localised at the defect"}], "formation_energy_with_fermi_level_at_valence_band_top_eV": {"+1": -2.78, "0": 2.42}, "formation_energy_with_fermi_level_in_mid_gap_eV": 0.26, "growth_for_these_energies": {"favours_the_defect": "most", "chemical_potentials_from_elements_at_0_K_eV": {"Li": -0.53}, "in_equilibrium_with": ["solid Hf₆O (structure by analogy)", "solid Li₂HfO₃ from the Materials Project"]}, "unpaired_electrons": {"+1": 0, "0": 1}, "capture_of_a_carrier": {"charge_before": 0, "captures": "hole", "zero_phonon_line_eV": 5.19, "relaxation_energy_eV": 1.15, "mean_phonon_energy_meV": 56, "huang_rhys_factor": 20.3, "classical_barrier_to_nonradiative_capture_eV": 3.58, "emission_peak_if_radiative_eV": 4.05, "emission_width_at_300_K_eV": 0.67}}, "ground_state": {"method": "r²SCAN", "program": "our DFT code", "energy_above_hull_meV_per_atom": 20, "magnetic_order": "none"}, "notes_on_the_results": {"notes": ["Aligned by the mean electrostatic potential, HSE06's valence-band top lies 0.71 eV below r²SCAN's, and its conduction-band bottom 0.47 eV above r²SCAN's, whose gap is 4.90 eV with the supercell's settings. These values leave out spin–orbit coupling, which narrows the ground state's gap by 0.05 eV. Unless it is said below, a deep level stays put while those edges move, so its depth changes by that edge's shift.", "With r²SCAN, VASP also relaxed the states that are stable or nearly so in a larger supercell, of 192 atoms whose images lie 14.3 Å apart, and corrected them likewise. That changed their energies by +0.01 eV at +1, +0.02 eV at 0, −0.03 eV at 0 with the electron trapped and +0.03 eV at −1. The results include those changes, while the structures, the relaxation that follows a capture and any other state's energy are the first cell's. Counting from the valence-band top, the first cell alone gave (+1/0) at 5.23 eV; (0/−1) unsettled at 5.33 eV.", "At the level (+1/0) the electron is localised on a pair of Hf that were 3.32 Å apart. Its energy is taken from the orbital that it fills, in the distorted cell with that orbital empty, since r²SCAN would spread it out, and moves with the conduction-band bottom from r²SCAN to HSE06.", "At a charge of +1, it has 5 O at 1.77 to 2.06 Å. At a charge of −1, it has 5 O at 1.80 to 2.11 Å. At a charge of 0 the defect has the localised electron. It is shared by two Hf, which close from 3.32 to 3.10 Å and hold 43% and 22% of its orbital.", "From its element at 0 K, whatever else that would form, it costs 0.53 eV less.", "At a charge of 0 the defect can capture a hole from the valence-band top, which frees 5.19 eV. The atoms then move, by 3.5 amu^½ Å in mass-weighted distance, and give 1.15 eV to phonons, so the emission peaks at 4.05 eV. Of that relaxation, 0.30 eV is the correction for the cell's size, mostly for the ions' polarisation beyond it. The motion and its forces are only those within the cell. By the forces that set off that motion, the phonons' mean energy is 56 meV, and so the Huang–Rhys factor is 20. That makes the band 0.60 eV wide at half its height in the cold, and 0.67 eV at 300 K. The two states' parabolas cross 3.6 eV up, which is the classical barrier to capture without light. Any error in HSE06's gap passes into these energies. Stiff modes rule the phonons' mean energy, so the Huang–Rhys factor is a lower bound. The hole is taken from its band's edge, though by this method it first traps itself in this crystal, by 0.57 eV, which would lower the zero-phonon line by as much. In our tests in GaN, this method's emission peaks were 0.15 to 0.9 eV too low.", "At a charge of −1 the defect has more electrons than its kind usually holds. The extra electrons may be trapped on the host's atoms beside it, and no run shows whether they would be lower if trapped far away.", "A charge more negative than 0 would be unusual for this defect, and isn't counted. By this method an electron also traps itself in the perfect crystal, by 0.36 eV, so no more than the rest of its depth binds it to the defect. Whether a charge more negative than 0 is stable isn't known, since that turns on an energy that this method can't give.", "These numbers aren't settled, and are only for information. With the Fermi level at the valence-band top, the formation energy came out at 7.81 eV at a charge of −1. Counted from the valence-band top, the runs put the level (0/−1) at 5.39 eV.", "O₂ is taken as no richer than at 1000 K and 1 bar, and all else is at 0 K. With the Fermi level less than 2.78 eV above the valence-band top its energy is below zero, so it would form until it had pushed the Fermi level back.", "The remaining notes are on the crystal's structure and ground state.", "The crystal lies 20 meV per atom above another structure of this formula, a measured one (COD 1528988) in space group P2_1/c."]}, "run_times": {"this_property": ["Our DFT code, r²SCAN single point (12 atoms, 96 k-points): 13 s on 4 vCPUs (AMD EPYC).", "Our DFT code, HSE06 single point with band energies (12 atoms, 36 k-points, bands at 10 k-points): 60 s on 16 vCPUs (AMD EPYC).", "Our DFT code, r²SCAN single point with band energies (12 atoms, 128 k-points, bands at 4 k-points): 17 s on 4 vCPUs (AMD EPYC).", "Our DFT code, r²SCAN DFPT Γ-point phonons, permittivity and Born charges with their ground state (12 atoms, 96 k-points, further k-points of its own for the field's response): 32 s on 16 vCPUs (AMD EPYC).", "pydefect, finite-size charge corrections, 26 runs: 2 to 3 s each on 4 vCPUs, summing to 56 s.", "Its runs, timed or not, include those on the perfect crystal, and any on an element, but not those behind its hull of competing phases."]}}